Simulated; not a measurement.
{"formula": "Mg2IBr3", "space_group": "P-3m1", "property": "spin–orbit splittings at the band edges", "method": {"name": "r²SCAN with spin–orbit coupling", "program": "dft", "known_error": "In our tests on 11 semiconductors with no atom heavier than tellurium, r²SCAN's split-off energies were typically 5% under the measured ones (in Carrier and Wei, arXiv:cond-mat/0403409), while its gaps are usually too narrow, and its spin splittings have had only one test against measurement (Sakano et al., arXiv:1205.3005)."}, "notes": ["The bands, and so the gap, were made self-consistent with spin–orbit coupling, with no atom moved.", "The crystal has an inversion, which with time reversal keeps every level twofold, so no band's spins are split.", "The remaining notes are on the crystal's structure and ground state.", "The gap of a halide in r²SCAN+rVV10 is typically 25 to 35% too narrow, by our tests.", "With spin–orbit coupling a gap in r²SCAN+rVV10 is usually too narrow, so it needn't be nearer the real one than the gap without."], "values": {"r²SCAN_gap_without_the_coupling_eV": 4.95, "r²SCAN_gap_with_the_coupling_eV": 4.7, "valence_top_at": "Γ", "conduction_bottom_at": "Γ", "valence_spin_splitting_meV": 0, "valence_spin_splitting_coefficient_α_eV_Å": 0, "conduction_spin_splitting_meV": 0, "conduction_spin_splitting_coefficient_α_eV_Å": 0}, "structure": {"cell": {"a": 7.815, "c": 6.526}, "sites": [["Mg", "1a", 0, 0, 0], ["Mg", "3e", 0.5, 0, 0], ["I", "2d", "1/3", "2/3", 0.2723], ["Br", "6i", 0.1668, 0.8332, 0.7756]], "relaxed_in": "r²SCAN+rVV10", "starting_structure": "a calculated one from the Alexandria database"}, "ground_state": {"method": "r²SCAN+rVV10", "program": "dft", "energy_above_hull_meV_per_atom": 10, "magnetic_order": "none"}, "notes_on_the_results": {"notes": ["Without the coupling, neither edge is a threefold level that lies clear of the other bands, so no split-off energy is given."]}, "run_times": {"this_property": ["r²SCAN single point, 2 runs (12 atoms): 7 s (36 k-points) and 21 s (150 k-points) on 4 vCPUs (Intel Xeon).", "r²SCAN single point with band energies (12 atoms, 36 k-points, bands at 52 k-points): 18 s on 16 vCPUs (Intel Xeon).", "r²SCAN single point with band energies, 3 runs (12 atoms, 36 k-points): from 7 s (bands at 3 k-points) to 19 s (bands at 21 k-points) on 4 vCPUs (Intel Xeon), summing to 44 s.", "r²SCAN+SOC single point with band energies (12 atoms, 36 k-points, with a search for the band edges over many further k-points): 7 s on 16 vCPUs (AMD EPYC).", "Together these used 11 vCPU-minutes."]}}